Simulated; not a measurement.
{"formula": "CsLiSnAs2", "space_group": "C2/m", "property": "refractive index and optical absorption", "method": {"name": "r²SCAN+rVV10 by independent particles, moved to HSE06's gap, without excitons, local fields, phonons or spin–orbit coupling", "program": "dft", "known_error": "In our tests on 54 crystals with direct gaps over 1.2 eV, it missed the refractive index measured below the gap by 3% on average, while Abbe numbers were about a quarter too high, and absorption near the edge was often only half the measured."}, "caution": "Some of these results are doubtful; see the notes after them.", "values": {"refractive_index_at_long_wavelengths": 2.88, "electronic_permittivity": 8.27, "refractive_index_at_589_nm": 3.04, "refractive_index_at_589_nm_by_polarisation": {"at 18° from c": 2.94, "along b": 2.97, "at 27° from a": 3.21}, "birefringence_at_long_wavelengths": 0.426, "birefringence_at_589_nm": 0.275, "abbe_number": null, "onset_of_direct_absorption_at_1_per_μm_eV": 0.81, "onset_above_band_gap_eV": 0.09, "onset_of_direct_absorption_at_10_per_μm_eV": 2.45, "direct_absorption_at_589_nm_per_μm": 5.8, "efficiency_of_an_ideal_solar_cell_0.5_μm_thick_by_direct_absorption_percent": 21.6}, "structure": {"cell": {"a": 13.927, "b": 4.265, "c": 10.386, "beta": 99.15}, "sites": [["Cs", "4i", 0.1468, 0, 0.1618], ["Li", "4i", 0.1839, 0, 0.5613], ["Sn", "4i", 0.4431, 0, 0.338], ["As", "4i", 0.1238, 0, 0.8023], ["As", "4i", 0.3726, 0, 0.561]], "relaxed_in": "r²SCAN+rVV10", "starting_structure": "a calculated one from the Alexandria database"}, "ground_state": {"method": "r²SCAN+rVV10", "program": "dft", "energy_above_hull_meV_per_atom": 39, "magnetic_order": "none"}, "notes_on_the_results": {"notes": ["Every transition is moved up by 0.33 eV, which makes the least direct gap 0.77 eV, as in HSE06. The band gap in HSE06 is 0.72 eV, and without phonons nothing is absorbed between the two.", "The transition across r²SCAN+rVV10's least direct gap, at Γ, is weak: its Kane energy 2|p|²/m is 0.94 eV, as a mean over polarisations. The first transition at that point whose mean Kane energy is 1 eV or more lies 0.86 eV higher.", "Some polarisation reaches 1 per μm at 0.77 eV, and at 1.52 eV all of them do, a spread of 0.75 eV. The first polarisation lies along b and the last along c, 90° apart.", "Up to 8 eV, the mean ε₂, smoothed by 0.1 eV, has peaks of 2.2 at 1.0 eV, 9.6 at 3.4 eV, 10 at 4.0 eV and 10 at 5.3 eV.", "Light of 589 nm lies above the direct gap, so the index there is the real part of a complex one, which we haven't tested and which can change fast with the wavelength. The mean index rises by 0.4204 from 656 to 486 nm, for an Abbe number of 4.9, which doesn't count, since the crystal absorbs at or near those wavelengths.", "Sunlight (AM1.5G) offers 59.7 mA/cm² above the band gap of 0.72 eV, of which a film 500 nm thick on a mirror, with no reflection at its front, absorbs 53.4 by direct transitions. With only the radiative loss of a perfect absorber with that gap, a film's efficiency would be 21.6%.", "Spin–orbit coupling, which is left out, narrows the least direct gap by 0.05 eV, and may move the onsets by as much.", "The onsets share the error of HSE06's gap. In our tests on 27 semiconductors to which it gave under 1 eV, HSE06 missed the measured gap by 0.2 eV on average.", "The remaining notes are on the crystal's structure and ground state.", "The crystal lies 39 meV per atom above another structure of this formula, one from our own calculations in space group I-4m2.", "In r²SCAN+rVV10, a gap as narrow as this crystal's is often half the real one, or less."]}, "run_times": {"this_property": ["HSE06 single point with band energies (10 atoms, 60 k-points, bands at 3 k-points): 32 s on 16 vCPUs (Intel Xeon).", "r²SCAN+rVV10 single point with independent-particle optics (10 atoms, 120 k-points, 60-point k-mesh for the optics, 110 bands, k·p interpolation between the k-points): 74 s on 4 vCPUs (Intel Xeon).", "r²SCAN+rVV10 single point with independent-particle optics (10 atoms, 120 k-points, 1 k-point for the optics, 14 empty bands): 47 s on 4 vCPUs (Intel Xeon).", "Together these used 17 vCPU-minutes."]}}